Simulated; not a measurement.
{"formula": "Sn5TeS4", "space_group": "C2/m", "property": "Seebeck coefficient against doping and temperature", "of": {"carriers": "electrons"}, "method": {"name": "Boltzmann equation at a constant relaxation time, on r²SCAN's bands with spin–orbit coupling and without rVV10", "program": "The DFT code and BoltzTraP2 26.3.1", "known_error": "In our tests on six undoped semimetals at 300 K, it had the wrong sign in four, and missed the measured coefficients by 9 to 177 μV/K. In later tests with the DFT code on ScAs and WSi₂, whose bands overlap by over 1 eV, it had the right signs, and missed their small coefficients by up to 7 μV/K. In our tests on 18 doped crystals with gaps under 1 eV in r²SCAN, it missed 76 measured coefficients by 24 μV/K in the median, and nine in ten by under 100. Our checks add no k-points between the lines that a note describes, so a value can occasionally be off by several times what they show, above all where many bands cross near an edge, as in a supercell."}, "notes": ["Each mass is that of one parabolic band with as many electrons and the same conductivity or Seebeck coefficient. Those are of the electrons alone, and count the undoped crystal's own among them.", "The values without an axis are for grains of all orientations side by side. In so low a symmetry the axes are the conductivity's principal ones, which are found anew at each doping and temperature.", "While one sign of carrier conducts, the coefficient depends on how the relaxation time changes with energy, and not on its length. The second set of values has scattering in proportion to the density of states, which in doped crystals missed measurements by more, nearly always falling short, and sometimes had the wrong sign.", "Doping only moves the Fermi level in the static crystal's bands, which is crude at 10²¹ per cm³. Phonon drag and polarons are left out, and whether the crystal can be so doped or so heated isn't calculated."], "caution": "Some of these results are doubtful; see the notes after them.", "values": {"net_doping_per_cm3": [1e+18, 1e+19, 1e+20, 1e+21], "seebeck_coefficient_microvolt_per_K": {"300 K": [-62, -164, -82, -37], "600 K": [-12, -76, -149, -67], "900 K": [3, -23, -154, -92]}, "seebeck_coefficient_with_scattering_by_density_of_states_microvolt_per_K": {"300 K": [47, null, -21, 0], "600 K": [39, 31, -23, 0], "900 K": [44, 41, 6, -4]}, "seebeck_coefficient_by_axis_microvolt_per_K": {"best conducting": {"300 K": [-47, -154, -80, -40], "600 K": [-12, -71, -142, -72], "900 K": [8, -17, -141, -96]}, "second": {"300 K": [null, null, -79, -31], "600 K": [19, -105, -150, -56], "900 K": [27, 0, -167, -100]}, "third": {"300 K": [null, -168, -88, -40], "600 K": [-44, -51, -158, -73], "900 K": [-29, -55, -154, -79]}}, "conductivity_over_relaxation_time_1e18_per_ohm_m_s": {"300 K": [null, 2.5, 16, 90], "600 K": [4.5, 4.7, 14, 84], "900 K": [9.4, 9.4, 14, 77]}, "conductivity_over_relaxation_time_by_axis_1e18_per_ohm_m_s": {"best conducting": {"300 K": [1.7, 3.1, 18, 94], "600 K": [5.3, 5.5, 16, 88], "900 K": [11, 11, 16, 81]}, "second": {"300 K": [null, null, 16, 90], "600 K": [4.1, 4.4, 14, 83], "900 K": [9.1, 9.0, 14, 75]}, "third": {"300 K": [null, 1.9, 13, 86], "600 K": [4.0, 4.2, 12, 82], "900 K": [8.4, 8.5, 13, 75]}}, "undoped_seebeck_coefficient_microvolt_per_K": {"300 K": -27, "600 K": -4, "900 K": 6}, "undoped_seebeck_coefficient_with_scattering_by_density_of_states_microvolt_per_K": {"300 K": 46, "600 K": 39, "900 K": 44}, "undoped_seebeck_coefficient_by_axis_microvolt_per_K": {"best conducting": {"300 K": -16, "600 K": -5, "900 K": 10}, "second": {"300 K": null, "600 K": 26, "900 K": 30}, "third": {"300 K": null, "600 K": -36, "900 K": -26}}, "undoped_conductivity_over_relaxation_time_1e18_per_ohm_m_s": {"300 K": null, "600 K": 4.5, "900 K": 9.4}, "undoped_conductivity_over_relaxation_time_by_axis_1e18_per_ohm_m_s": {"best conducting": {"300 K": 1.7, "600 K": 5.3, "900 K": 11}, "second": {"300 K": null, "600 K": 4.2, "900 K": 9.1}, "third": {"300 K": null, "600 K": 4.0, "900 K": 8.4}}, "undoped_carriers_of_each_sign_per_cm3": {"300 K": 2.5e+18, "600 K": 1.2e+19, "900 K": 3.1e+19}, "fermi_level_above_the_conduction_band_bottom_eV": {"300 K": [-0.03, 0.01, 0.12, 0.36], "600 K": [-0.05, -0.02, 0.09, 0.34], "900 K": [-0.06, -0.05, 0.05, 0.32]}, "conductivity_mass_in_electron_masses": {"300 K": [null, 0.13, 0.18, 0.31], "600 K": [0.17, 0.17, 0.2, 0.33], "900 K": [0.22, 0.22, 0.24, 0.37]}, "seebeck_mass_in_electron_masses": {"300 K": [0.47, 0.48, 0.62, 1.2], "600 K": [0.61, 0.62, 0.72, 1.1], "900 K": [0.77, 0.78, 0.83, 1.1]}, "highest_power_factor_over_relaxation_time_1e10_W_per_m_K2_s": {"300 K": null, "600 K": 42, "900 K": 71}, "doping_at_that_power_factor_per_cm3": {"300 K": null, "600 K": 5e+20, "900 K": 6e+20}, "seebeck_coefficient_at_that_power_factor_microvolt_per_K": {"300 K": null, "600 K": -89, "900 K": -119}, "with_a_coefficient_of_at_least_100_microvolt_per_K": {"highest_power_factor_over_relaxation_time_1e10_W_per_m_K2_s": {"300 K": null, "600 K": 41}, "doping_at_that_power_factor_per_cm3": {"300 K": null, "600 K": 4e+20}, "seebeck_coefficient_at_that_power_factor_microvolt_per_K": {"300 K": null, "600 K": -100}}, "gap_of_these_bands_eV": 0.0}, "structure": {"cell": {"a": 13.738, "b": 4.16, "c": 10.277, "beta": 119.19}, "sites": [["Sn", "2a", 0, 0, 0], ["Sn", "4i", 0.2042, 0, 0.813], ["Sn", "4i", 0.3915, 0, 0.6186], ["Te", "2c", 0, 0, 0.5], ["S", "4i", 0.2033, 0, 0.2788], ["S", "4i", 0.4175, 0, 0.1174]], "relaxed_in": "r²SCAN+rVV10", "starting_structure": "a calculated one from the Alexandria database"}, "ground_state": {"method": "r²SCAN+rVV10", "program": "dft", "energy_above_hull_meV_per_atom": 90, "magnetic_order": "none"}, "notes_on_the_results": {"notes": ["The undoped crystal's own electrons and holes change the coefficient by 10 μV/K or more up to 10¹⁹ per cm³ at 300 K, up to 10²⁰ at 600 K and up to 10²⁰ at 900 K, and the second set's often at heavier doping and lower temperature too. Those values, of which some even have their sign reversed, hang on the gap, and on giving electrons and holes the same relaxation time. r²SCAN can close a real gap. HSE06 gives these bands no gap.", "The bands have next to no gap or overlap, against a gap or overlap of under 0.05 eV without spin–orbit coupling. A narrow gap or an overlap can change much with the method, and these results with it.", "Within 0.3 eV of their bottom, the conduction bands have minima at a point near k = (0.39, 0.49, −0.41) (4 valleys), at a point near k = (1, 0.04, −0.5) (one valley, 0.07 eV higher), at a point near k = (0, 0, 0.45) (one valley, 0.08 eV higher) and at a point near k = (0.77, 0, 0.07) (2 valleys, 0.29 eV higher). Here k is in the reciprocal axes of the conventional cell. Valleys with a barrier of under 15 meV between them count as one. Where two bands cross, the interpolation can make the crossing look like a valley.", "The sums count the calculated bands' states within 1.2 eV of the band edges, with BoltzTraP2's limit on the Fermi function's argument (fd._FD_XMAX) set to 60. For the second set, our script finds the mean squared velocity at each energy in bins of 0.005 meV, on up to eight randomly shifted k-meshes.", "BoltzTraP2 interpolated the bands from 3,106 k-points that symmetry leaves distinct, and misses further points near the edges by about 1 meV. The crystal's lattice planes lie up to 9.0 Å apart, so each k-point near a band edge was put on a line of 12 across the zone, at right angles to those planes. As a check, the sums were repeated with lines of half as many, and with a Fourier series that is smoother from one line to the next, and on a coarser mesh of the interpolated bands, each time with other random shifts. That changes the given tables of Seebeck coefficients and conductivities by 5% or less, with a coefficient's size taken as at least 86 μV/K and at most 500. Any that it changes by over 5%, or doesn't give, is null, as is an axis's coefficient wherever its conductivity is. So is any mass or power factor that rests on one, or itself changes by over 10%, or whose best doping isn't settled.", "If the real crystal has a gap, even HSE06 may leave it too narrow or closed, since the structure was relaxed without one, which can move the bonds that set it.", "The undoped values hang on the gap, and the coefficient above all on the assumption that electrons and holes have the same relaxation time. At 300 and 600 K the two sets disagree even in its sign, so the bands alone don't settle it.", "The highest power factor is sought among the dopings of 10¹⁷ to 10²¹ per cm³ that give the coefficient the carriers' own sign, and leave the Fermi level within 0.5 eV of the gap. At 600 K its coefficient is under 100 μV/K in size, so the carriers' own conduction of heat would leave a poor thermoelectric.", "The remaining notes are on the crystal's structure and ground state.", "The ground state's bands, in r²SCAN+rVV10, touch or overlap only slightly, and that functional can close a real gap."]}, "run_times": {"this_property": ["r²SCAN single point, 2 runs (10 atoms): 6 s (36 k-points) and 19 s (144 k-points) on 4 vCPUs (Intel Xeon).", "r²SCAN single point with band energies (10 atoms, 108 k-points, bands at 157 k-points): 21 s on 16 vCPUs (Intel Xeon).", "r²SCAN single point with band energies, 2 runs (10 atoms, 108 k-points): 20 s (bands at 39 k-points) and 32 s (bands at 40 k-points) on 4 vCPUs (Intel Xeon).", "r²SCAN+SOC single point with band energies, 4 runs (10 atoms, 108 k-points): from 34 s (bands at 188 k-points) to 1.8 min (bands at 267 k-points) on 16 vCPUs, summing to 4.3 min.", "r²SCAN+SOC single point with band energies, 10 runs (10 atoms, 108 k-points): from 51 s (bands at 237 k-points) to 3.3 min (bands at 238 k-points) on 16 vCPUs (Intel Xeon), summing to 16 min.", "BoltzTraP2, band interpolation and Boltzmann transport, 3 runs (10 atoms, 6 bands): from 2.0 min (2,436 irreducible k-points) to 2.3 min (3,106 irreducible k-points) on 16 vCPUs (AMD EPYC), summing to 6.4 min.", "BoltzTraP2, band interpolation and Boltzmann transport (10 atoms, 6 bands, 3,106 irreducible k-points): 1.8 min on 4 vCPUs (AMD EPYC).", "BoltzTraP2, band interpolation and search for valleys (10 atoms, 6 bands, 740 irreducible k-points): 16 s on 4 vCPUs (Intel Xeon).", "Together these used 7.4 vCPU-hours."]}}